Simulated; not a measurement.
{"formula": "MgB2C2", "space_group": "Cmce", "property": "point defect", "of": {"defect": "interstitial H"}, "method": {"name": "HSE06 supercell at one k-point, with the atoms held where r²SCAN left them after a search in PBEsol, and corrected for its size", "program": "VASP 6.6.1, with our DFT code for the band gap and the permittivities, our DFT code for the step to the valence-band top, and pydefect 0.10.1 for the correction", "known_error": "Hydrogen's levels were 0.09 eV from measured ones on average in eight semiconductors. Any check of this hybrid's levels against measurement, here or in the notes, used r²SCAN's step from the supercell's highest filled level to the valence-band top. None was repeated with the hybrid's own step, which is used here. That step is calculated in our DFT code, and is taken to be the same in VASP."}, "notes": ["Charges from +1 to −1 were calculated, in a supercell of 120 atoms whose images lie 10.3 Å apart. There, at one mean-value k-point, away from Γ, VASP relaxed ten defect structures with PBEsol, and then, with r²SCAN, the best at each charge that the defect held. A relaxation stops, often at its first step in the second functional, once it is predicted to gain under 4 meV more in the first or 8 meV in the second, and that gain is counted. One that runs out of steps may have up to 50 meV left. The size correction (after Kumagai and Oba) uses a static permittivity of 9.4 to 14.5 by axis.", "Only its likeliest places were calculated, so a lower one may have been missed. Only the nearest neighbours are listed, so longer bonds may be left out.", "The remaining notes are on the crystal's structure and ground state.", "The gap in r²SCAN is typically 20 to 30% too narrow, by our tests."], "values": {"host_band_gap_eV": 1.89, "stable_charges": [1, -1], "transition_levels": [{"charges": "+1/-1", "above_valence_band_eV": 1.28, "below_conduction_band_eV": 0.61}]}, "structure": {"cell": {"a": 10.881, "b": 9.429, "c": 7.413}, "sites": [["Mg", "8d", 0.1523, 0, 0], ["Mg", "8f", 0, 0.221, 0.4893], ["B", "8e", 0.25, 0.0941, 0.25], ["B", "8f", 0, 0.0883, 0.2242], ["B", "16g", 0.1278, 0.1592, 0.7448], ["C", "8e", 0.25, 0.4267, 0.25], ["C", "8f", 0, 0.0795, 0.7696], ["C", "16g", 0.1245, 0.1746, 0.2238]], "relaxed_in": "r²SCAN", "starting_structure": "a calculated one from the Materials Project"}, "ground_state": {"method": "r²SCAN", "program": "our DFT code", "energy_above_hull_meV_per_atom": 0, "magnetic_order": "none"}, "notes_on_the_results": {"notes": ["VASP then ran HSE06 on three of the defect's structures and on the perfect cell, with the atoms held. Those are the states that were stable in r²SCAN or might become so, and the hybrid hasn't tested any other charge. The valence-band top is the perfect cell's highest level, moved by HSE06's own step from its k-point to the true top, and the gap of 1.9 eV is HSE06's by our DFT code. The step from the perfect cell's highest filled level to the valence-band top is 0.09 eV, by two HSE06 runs in our DFT code on r²SCAN's structures: the perfect supercell at its one k-point, and the crystal's own cell on a k-mesh. Having only one k-point shifts that level, usually downwards through the exact exchange, and counting the step from it cancels that error.", "As the Fermi level rises through the gap, the defect's charge goes from +1 to −1. (+1/−1) lies 1.28 eV above the valence-band top and 0.61 eV below the conduction-band bottom. It takes more than one electron at once (negative U), and there the charge 0 lies 0.56 eV higher by a hydrogen-like estimate.", "Counting from the valence-band top, the study from r²SCAN's energies, in the same gap, has (+1/−1) at 1.32 eV.", "At a charge of +1, it has 1 C at 1.14 Å. At a charge of −1, it has 1 B at 1.29 Å and 1 Mg at 1.80 Å."]}, "run_times": {"this_property": ["Our DFT code, r²SCAN single point (40 atoms, 32 k-points): 12 s on 4 vCPUs (AMD EPYC).", "Our DFT code, HSE06 single point with band energies (40 atoms, 48 k-points, bands at 3 k-points): 4.1 min on 16 vCPUs (AMD EPYC).", "Our DFT code, r²SCAN single point with band energies (40 atoms, 48 k-points, bands at 4 k-points): 7 s on 16 vCPUs (AMD EPYC).", "Our DFT code, r²SCAN DFPT Γ-point phonons, permittivity and Born charges with their ground state (40 atoms, 72 k-points, further k-points of its own for the field's response): 3.1 min on 16 vCPUs (AMD EPYC).", "pydefect, finite-size charge corrections, 12 runs: 2 to 4 s each on 4 vCPUs, summing to 32 s.", "Our DFT code, HSE06 single point of the perfect supercell for the step to the valence-band top (120 atoms, 1 k-point): 35 s on 16 vCPUs (Intel Xeon).", "Our DFT code, HSE06 single point with band edges for the step to the valence-band top (40 atoms, 64 k-points): 70 s on 16 vCPUs (Intel Xeon).", "Its runs, timed or not, include those on the perfect crystal, and the semilocal search for the defect's structures."]}}